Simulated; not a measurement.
{"material": "amorphous Si₅₈H₄₂ at 1.923 g/cm³", "family": "covalent amorphous films", "design": {"base": "Si", "second": "H", "second_percent": 42, "third": null, "third_percent": 0, "fourth": null, "fourth_percent": 0, "packing": 92}, "nominal_atomic_percent": {"H": 42.0, "Si": 58.0}, "method": "One cell of this glass, which learned potentials quenched from the melt and DFT then relaxed. One cell's values scatter about the glass's. Springs hindered gas molecules from forming while it was hot, and where there is Si they also hinder any O from bonding to C or H. The density is an input. So fast a quench leaves far more dangling bonds than a real film has, and the composition may really crystallise or unmix. VASP then calculated the cells in r²SCAN+rVV10 at one k-point, without spin. A cell counts as relaxed if no force is over 0.15 eV/Å. A learned potential proposes how the ions follow a strain or a field, and directions in which it slides are pinned. That can leave one cell's modulus a fifth too high. The moduli are Voigt's averages, an upper bound. Neighbours are counted within 0.4 Å of the sum of their covalent radii but not across four-membered rings, and their means are over the atoms other than hydrogen. The mean bond length averages each kind of bond's median, and leaves out bonds to hydrogen. The formation energy is from the elements' crystals and molecules, whose runs had their own cutoff and k-meshes, with no correction. The electrons' responses are plain r²SCAN's. The spectrum is of independent electrons on a finer mesh, with the empty bands raised by HSE06's shift. The index is at 633 nm, from ε∞ in a finite field, with that spectrum's dispersion. A defect's absorption can pull a cell's index below √ε∞.", "check_against_measurements": {"summary": "Against measurements on deposited films, at their measured densities, this method's mean error, and its root-mean-square error in a change, were: Young's modulus 15% high and 31% (9 cases, and 4 with no value); index 31% high and 76% (10 cases, and 7 with no value); dielectric constant κ 4% low and 23% (13 cases, and 1 with no value). Over amorphous materials of all sorts, they were 1% high and 2% for 50 bond lengths, and 1% high and 13% for 53 coordination numbers. The index did no better than predicting no change. No formation energy or thermal conductivity was compared.", "properties": {"Young's modulus": {"bar": "missed, with an error in a change of 31%, against a bar of 22% and 143% for predicting no change", "least_change_taken_as_resolved": "37%"}, "dielectric constant κ": {"bar": "missed, with an error in a change of 23%, against a bar of 15% and 40% for predicting no change", "least_change_taken_as_resolved": "27%"}, "mean bond length": {"bar": "missed, with an error in a change of 2.7% among films, against a bar of 2% and 22% for predicting no change", "least_change_taken_as_resolved": "4%"}, "mean coordination number": {"bar": "missed, with an error in a change of 13% (15% among films), against a bar of 10% and 69% for predicting no change", "least_change_taken_as_resolved": "17%"}}, "failed": {"refractive index": "an error in a change of 76%, against a bar of 3.5% and 18% for predicting no change"}}, "atoms_in_the_cell": {"H": 60, "Si": 83}, "density_g_per_cm3": 1.923, "youngs_modulus_gpa": 61.737, "mean_coordination": 3.988, "mean_bond_length_angstrom": 2.334, "formation_energy_ev_per_atom": 0.183, "pressure_gpa": 2.551, "static_dielectric_constant": 9.841, "refractive_index": 3.188, "bulk_modulus_gpa": 42.812, "shear_modulus_gpa": 24.505, "electronic_dielectric_constant": 8.138, "hse06_gap_between_levels_at_gamma_ev": 1.511, "failures": [], "structure_from_the_learned_potential": {"cubic_cell_side_angstrom": 12.735, "positions_angstrom": {"H": [[12.053, 4.058, 2.461], [4.002, 5.891, 12.151], [1.443, 6.696, 7.201], [2.547, 2.814, 10.601], [6.833, 11.655, 10.025], [4.392, 7.403, 1.857], [6.894, 3.791, 12.401], [0.153, 6.175, 3.304], [1.808, 6.49, 1.595], [6.285, 0.796, 10.556], [10.708, 3.326, 4.292], [7.521, 3.62, 8.249], [9.464, 4.708, 11.448], [11.447, 12.076, 2.824], [5.606, 2.081, 12.327], [10.678, 0.602, 4.989], [2.14, 4.542, 5.236], [0.424, 6.151, 5.349], [5.0, 3.114, 10.377], [0.323, 8.253, 0.778], [7.576, 2.099, 5.27], [8.156, 12.531, 6.643], [3.974, 1.087, 11.049], [9.026, 4.106, 5.803], [8.401, 5.794, 8.21], [9.161, 3.581, 9.698], [7.908, 11.763, 2.906], [2.675, 0.595, 5.556], [10.29, 10.081, 5.786], [11.325, 7.222, 12.24], [7.384, 5.986, 11.745], [9.404, 1.708, 6.71], [5.174, 5.289, 9.69], [10.177, 6.94, 9.395], [3.846, 9.716, 5.416], [5.958, 6.193, 2.936], [2.965, 5.283, 3.264], [12.719, 8.74, 4.47], [5.94, 6.827, 8.089], [10.659, 8.737, 11.323], [8.138, 7.038, 5.906], [12.53, 3.535, 5.11], [8.463, 9.384, 2.102], [10.831, 6.653, 5.527], [9.497, 11.657, 0.99], [10.813, 8.577, 7.793], [8.632, 1.099, 3.489], [2.016, 10.958, 4.838], [9.565, 1.314, 9.157], [7.07, 5.389, 5.099], [2.169, 8.142, 3.317], [8.844, 8.907, 6.612], [3.454, 6.648, 4.69], [10.243, 4.739, 8.129], [12.455, 10.971, 5.293], [0.284, 1.238, 4.234], [10.871, 2.104, 1.576], [10.051, 11.669, 8.303], [5.873, 6.913, 0.597], [10.314, 9.126, 0.685]], "Si": [[2.712, 0.427, 2.558], [9.383, 3.979, 4.368], [5.048, 8.913, 5.779], [11.768, 8.967, 3.334], [12.701, 10.681, 6.725], [2.422, 4.061, 8.53], [11.683, 4.781, 7.783], [3.35, 7.638, 9.428], [6.225, 10.053, 7.465], [3.664, 12.663, 11.928], [9.749, 2.332, 10.231], [3.825, 4.64, 0.214], [1.873, 0.396, 8.57], [7.951, 10.692, 3.942], [2.627, 9.249, 2.427], [6.22, 3.502, 7.532], [11.758, 11.678, 11.473], [7.287, 7.133, 10.815], [3.681, 12.563, 6.338], [2.19, 3.521, 11.857], [5.516, 12.607, 4.978], [4.503, 2.969, 8.986], [9.641, 12.169, 12.331], [5.378, 11.438, 9.21], [12.285, 2.968, 6.463], [1.675, 2.343, 7.17], [11.315, 9.714, 10.419], [3.989, 10.615, 10.902], [11.81, 6.047, 0.281], [12.264, 8.502, 7.479], [2.762, 6.221, 7.675], [12.591, 0.36, 9.782], [8.789, 1.543, 12.169], [5.049, 0.375, 2.671], [4.251, 6.736, 5.946], [0.618, 3.495, 2.008], [8.709, 6.369, 1.342], [9.876, 4.812, 0.136], [7.269, 11.527, 5.982], [5.509, 12.113, 0.581], [4.841, 8.8, 2.057], [1.78, 0.293, 0.431], [12.076, 2.469, 10.639], [0.311, 4.377, 9.622], [1.393, 2.007, 3.595], [2.561, 9.808, 9.213], [9.588, 2.76, 1.187], [1.847, 11.196, 3.381], [11.489, 12.359, 7.844], [8.928, 8.644, 0.893], [5.804, 5.032, 5.787], [10.752, 1.227, 6.333], [2.633, 3.135, 5.166], [0.533, 11.097, 0.336], [5.457, 6.742, 9.5], [9.644, 6.057, 3.389], [6.443, 8.886, 3.86], [9.836, 9.486, 4.496], [5.94, 2.536, 2.597], [5.914, 3.934, 0.774], [7.45, 9.159, 11.91], [12.449, 11.017, 2.495], [0.498, 8.73, 9.602], [8.406, 7.626, 4.572], [6.182, 1.956, 5.787], [11.742, 6.75, 2.559], [0.525, 2.24, 0.02], [6.558, 0.986, 12.001], [5.392, 9.835, 0.012], [6.489, 5.989, 1.57], [8.231, 8.953, 7.948], [0.849, 5.46, 11.582], [4.868, 3.369, 4.495], [2.331, 5.147, 1.932], [9.51, 10.395, 9.164], [8.196, 11.085, 10.868], [8.733, 6.965, 9.051], [8.229, 2.466, 3.057], [4.187, 0.663, 8.498], [1.794, 7.52, 11.151], [2.158, 11.15, 7.362], [1.545, 8.976, 0.315], [12.104, 6.53, 6.305]]}}, "structure_relaxed_by_dft": {"cubic_cell_side_angstrom": 12.735, "positions_angstrom": {"H": [[12.167, 4.135, 2.432], [4.059, 5.709, 11.935], [1.404, 6.721, 7.124], [2.399, 2.678, 10.533], [6.764, 11.982, 9.435], [4.401, 7.325, 1.779], [7.03, 3.704, 12.253], [0.19, 6.204, 3.269], [1.942, 6.433, 1.53], [6.271, 0.977, 10.55], [10.652, 3.328, 4.323], [7.474, 3.572, 8.255], [9.466, 4.701, 11.443], [11.59, 12.124, 2.769], [5.879, 1.893, 12.538], [10.644, 0.543, 5.037], [2.051, 4.57, 5.182], [0.165, 6.149, 5.345], [4.968, 3.148, 10.406], [0.355, 8.22, 0.782], [7.503, 2.1, 5.265], [8.171, 12.48, 6.611], [4.059, 1.215, 11.16], [9.026, 4.186, 5.867], [8.375, 5.875, 8.116], [9.027, 3.458, 9.836], [7.818, 11.836, 2.822], [2.613, 0.599, 5.505], [10.293, 10.174, 5.669], [11.366, 7.238, 12.194], [7.397, 6.087, 11.722], [9.358, 1.672, 6.76], [5.256, 5.324, 9.608], [10.188, 6.912, 9.38], [3.817, 9.734, 5.379], [5.893, 6.0, 2.851], [3.177, 5.157, 3.123], [12.647, 8.737, 4.502], [5.958, 6.936, 8.029], [10.686, 8.79, 11.48], [8.1, 7.226, 5.917], [12.446, 3.523, 5.134], [8.303, 9.33, 2.064], [10.587, 6.735, 5.737], [9.876, 11.655, 1.264], [10.779, 8.62, 7.945], [8.639, 1.16, 3.503], [2.056, 10.979, 4.843], [9.55, 1.217, 9.251], [7.081, 5.43, 5.129], [2.2, 8.113, 3.363], [9.039, 9.158, 6.743], [3.446, 6.603, 4.632], [10.171, 4.609, 8.251], [12.443, 10.955, 5.339], [0.244, 1.236, 4.205], [10.891, 2.263, 1.783], [9.985, 11.683, 8.386], [5.845, 6.764, 0.509], [10.259, 9.071, 0.79]], "Si": [[2.741, 0.423, 2.567], [9.345, 4.029, 4.417], [5.03, 8.917, 5.686], [11.77, 8.978, 3.305], [12.676, 10.623, 6.766], [2.395, 4.114, 8.53], [11.589, 4.724, 7.839], [3.346, 7.65, 9.393], [6.222, 10.024, 7.37], [3.75, 12.721, 11.94], [9.734, 2.246, 10.322], [3.887, 4.48, 0.039], [1.832, 0.437, 8.555], [7.92, 10.743, 3.833], [2.68, 9.198, 2.451], [6.175, 3.489, 7.52], [11.888, 11.659, 11.526], [7.305, 7.219, 10.767], [3.612, 12.598, 6.331], [2.145, 3.398, 11.814], [5.463, 12.565, 4.984], [4.458, 3.01, 9.011], [9.887, 12.111, 12.578], [5.4, 11.502, 9.044], [12.232, 2.939, 6.487], [1.646, 2.396, 7.166], [11.3, 9.726, 10.502], [4.068, 10.703, 10.83], [11.798, 6.066, 0.279], [12.212, 8.474, 7.579], [2.724, 6.257, 7.627], [12.598, 0.361, 9.813], [8.933, 1.441, 12.328], [5.073, 0.375, 2.691], [4.23, 6.74, 5.898], [0.691, 3.479, 1.981], [8.631, 6.327, 1.342], [9.869, 4.832, 0.133], [7.272, 11.511, 5.913], [5.522, 12.071, 0.62], [4.859, 8.724, 1.974], [1.838, 0.278, 0.431], [12.059, 2.465, 10.654], [0.297, 4.389, 9.644], [1.392, 1.978, 3.596], [2.544, 9.844, 9.25], [9.607, 2.831, 1.27], [1.902, 11.169, 3.375], [11.432, 12.282, 7.927], [8.848, 8.6, 0.878], [5.803, 5.048, 5.785], [10.707, 1.169, 6.388], [2.59, 3.171, 5.154], [0.688, 11.022, 0.325], [5.482, 6.793, 9.441], [9.631, 6.087, 3.39], [6.438, 8.902, 3.772], [9.817, 9.569, 4.388], [5.908, 2.565, 2.584], [5.968, 3.694, 0.575], [7.489, 9.263, 11.847], [12.527, 11.003, 2.467], [0.49, 8.75, 9.679], [8.398, 7.707, 4.539], [6.102, 1.933, 5.768], [11.747, 6.763, 2.552], [0.47, 2.168, 0.048], [6.762, 0.734, 11.945], [5.381, 9.823, 12.694], [6.424, 5.797, 1.474], [8.27, 9.063, 7.992], [0.853, 5.418, 11.631], [4.839, 3.394, 4.486], [2.467, 5.07, 1.819], [9.397, 10.478, 9.429], [8.187, 11.394, 11.149], [8.749, 7.011, 9.003], [8.187, 2.527, 3.099], [4.124, 0.711, 8.492], [1.82, 7.468, 11.15], [2.115, 11.164, 7.383], [1.624, 8.887, 0.34], [11.918, 6.523, 6.387]]}}, "run_times": ["melt and quenches on learned NEPs in LAMMPS, and an anneal on PET-MAD-S 1.6, 6 runs (142 to 143 atoms): 3,624 to 8,101 s each on 4 vCPUs (AMD EPYC, Intel Xeon).", "r²SCAN+rVV10 relaxation in VASP, 6 runs (142 to 143 atoms): 265 to 780 s each on 16 vCPUs (AMD EPYC).", "r²SCAN response to a field in VASP, 4 runs (143 atoms): 1,009 to 1,732 s each on 16 vCPUs (AMD EPYC).", "r²SCAN+rVV10 force constants in VASP, 4 runs (143 atoms): 663 to 793 s each on 16 vCPUs (AMD EPYC).", "r²SCAN+rVV10 elastic constants in VASP, 6 runs (142 to 143 atoms): 803 to 2,490 s each on 16 vCPUs (AMD EPYC).", "HSE06 levels in VASP, 4 runs (143 atoms): 71 to 107 s each on 16 vCPUs (AMD EPYC).", "r²SCAN optical spectrum in VASP, 4 runs (143 atoms): 294 to 443 s each on 16 vCPUs (AMD EPYC, Intel Xeon)."]}